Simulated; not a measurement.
{"formula": "Cs2ZrF6", "space_group": "P-3m1", "property": "point defect", "of": {"defect": "interstitial F"}, "method": {"name": "r²SCAN supercell at one k-point, searched from several starting structures in PBEsol, corrected for its size, and set against HSE06's band edges", "program": "VASP 6.6.1, with our DFT code for the band edges and the permittivity, and pydefect 0.10.1 for the correction", "known_error": "This sort of defect wasn't checked systematically, but donors' levels deeper than 0.1 eV were 0.4 eV from measured ones on average, and anion vacancies' 0.6 eV, and localised holes were up to 0.8 eV too deep; formation energies were 0.5 eV off for Schottky and Frenkel pairs, nearly all in halides, and a like calculation of neutral oxygen vacancies was 0.8 eV off."}, "notes": ["Charges from +1 to −1 were calculated, in a supercell of 54 atoms whose images lie 10.0 Å apart. There, at one mean-value k-point, away from Γ, VASP relaxed eleven defect structures with PBEsol, and then, with r²SCAN, the best at each charge that the defect held. A relaxation stops, often at its first step in the second functional, once it is predicted to gain under 4 meV more in the first or 8 meV in the second, and that gain is counted. One that runs out of steps may have up to 50 meV left. The size correction (after Kumagai and Oba) uses a static permittivity of 7.5 to 7.6 by axis.", "The remaining notes are on the crystal's structure and ground state.", "The gap of a halide in r²SCAN is typically 25 to 35% too narrow, by our tests."], "caution": "Some of these results are doubtful; see the notes after them.", "structure": {"cell": {"a": 6.4, "c": 4.977}, "sites": [["Cs", "2d", "1/3", "2/3", 0.3023], ["Zr", "1a", 0, 0, 0], ["F", "6i", 0.1521, 0.8479, 0.7771]], "relaxed_in": "r²SCAN", "starting_structure": "a measured one from the Crystallography Open Database"}, "values": {"host_band_gap_eV": 9.22, "stable_charges": [1, 0, -1], "transition_levels": [{"charges": "+1/0", "above_valence_band_eV": null, "below_conduction_band_eV": null}, {"charges": "0/-1", "above_valence_band_eV": 4.19, "below_conduction_band_eV": 5.03, "kind": "hole localised at the defect"}], "formation_energy_with_fermi_level_at_valence_band_top_eV": {"+1": 0.28, "0": 0.29, "-1": 4.49}, "formation_energy_with_fermi_level_in_mid_gap_eV": -0.12, "growth_for_these_energies": {"favours_the_defect": "most", "chemical_potentials_from_elements_at_0_K_eV": {"F": -1.09}, "in_equilibrium_with": ["F₂ gas at 1000 K and 1 bar"]}, "opposite_growth": {"chemical_potentials_from_elements_at_0_K_eV": {"F": -5.46}, "in_equilibrium_with": ["elemental Zr", "solid CsF from the Materials Project"], "adds_to_formation_energy_eV": 4.37}, "unpaired_electrons": {"+1": 0, "0": 1, "-1": 0}, "capture_of_a_carrier": {"charge_before": 0, "captures": "electron", "zero_phonon_line_eV": 5.03, "relaxation_energy_eV": 2.38, "mean_phonon_energy_meV": 60, "huang_rhys_factor": 39.8, "classical_barrier_to_nonradiative_capture_eV": 0.73, "emission_peak_if_radiative_eV": 2.64, "emission_width_at_300_K_eV": 0.98}}, "ground_state": {"method": "r²SCAN", "program": "our DFT code", "energy_above_hull_meV_per_atom": 0, "magnetic_order": "none"}, "notes_on_the_results": {"notes": ["Aligned by the mean electrostatic potential, HSE06's valence-band top lies 1.06 eV below r²SCAN's, and its conduction-band bottom 0.48 eV above r²SCAN's, whose gap is 7.68 eV with the supercell's settings. Unless it is said below, a deep level stays put while those edges move, so its depth changes by that edge's shift.", "The level (+1/0) isn't settled, since if the localised hole comes out too deep, it comes out too near the valence band. The crossing (+1/−1) doesn't depend on that, and lies 2.10 eV above the valence-band top. At the level (0/−1) the hole is localised on a pair of F that were 2.42 Å apart. Its energy is taken from the orbital that it empties, in the distorted cell with that orbital filled, since r²SCAN would spread it out, and moves with the valence-band top from r²SCAN to HSE06.", "At a charge of −1, it has 1 Zr at 2.08 Å, 2 F at 2.42 Å and 2 Cs at 2.75 Å, and 2 F atoms have moved 0.9 Å away from it. At a charge of +1, it has 2 F at 1.70 to 1.74 Å. At a charge of 0 the defect has the localised hole. It is shared by two F, which close from 2.42 to 1.91 Å and hold 54% and 43% of its orbital.", "From its element at 0 K, whatever else that would form, it costs 1.09 eV less.", "At a charge of 0 the defect can capture an electron from the conduction-band bottom, which frees 5.03 eV. The atoms then move, by 5.2 amu^½ Å in mass-weighted distance, and give 2.38 eV to phonons, so the emission peaks at 2.64 eV. Of that relaxation, 0.58 eV is the correction for the cell's size, mostly for the ions' polarisation beyond it. The motion and its forces are only those within the cell. By the forces that set off that motion, the phonons' mean energy is 60 meV, and so the Huang–Rhys factor is 40. That makes the band 0.89 eV wide at half its height in the cold, and 0.98 eV at 300 K. The two states' parabolas cross 0.73 eV up, which is the classical barrier to capture without light. Any error in HSE06's gap passes into these energies. Stiff modes rule the phonons' mean energy, so the Huang–Rhys factor is a lower bound. The electron is taken from its band's edge, though by this method it first traps itself in this crystal, by 1.42 eV, which would lower the zero-phonon line by as much. In our tests in GaN, this method's emission peaks were 0.15 to 0.9 eV too low.", "By this method a hole also traps itself in the perfect crystal, by 1.92 eV, so no more than the rest of its depth binds it to the defect.", "These numbers aren't settled, and are only for information. Counted from the valence-band top, the runs put the level (+1/0) at 0.02 eV.", "F₂ is taken as no richer than at 1000 K and 1 bar, and all else is at 0 K. With the Fermi level less than 4.73 eV below the conduction-band bottom its energy is below zero, so it would form until it had pushed the Fermi level back.", "The charge 0 may not be stable, since its hole moves with a band edge that may lie far beyond HSE06's. Only its likeliest places were calculated, so a lower one may have been missed. Only the nearest neighbours are listed, so longer bonds may be left out. HSE06 often makes so wide a gap too narrow, by a few tenths of an eV or, in the widest, by over 2 eV, so levels may lie further from one edge or both than is given, and one just inside the true gap may be missed. The edges' error also passes into the formation energies of charged states, and of those with a shallow or localised carrier.", "The remaining notes are on the crystal's structure and ground state.", "Learned potentials relaxed some other structures of this formula and put them higher, and DFT didn't calculate them, so one may still be lower."]}, "run_times": {"this_property": ["Our DFT code, r²SCAN single point (9 atoms, 60 k-points): 10 s on 4 vCPUs (Intel Xeon).", "Our DFT code, HSE06 single point with band energies (9 atoms, 36 k-points, bands at 2 k-points): 24 s on 16 vCPUs (Intel Xeon).", "Our DFT code, r²SCAN single point with band energies (9 atoms, 150 k-points, bands at 4 k-points): 12 s on 4 vCPUs (Intel Xeon).", "Our DFT code, r²SCAN DFPT Γ-point phonons, permittivity and Born charges with their ground state (9 atoms, 60 k-points, further k-points of its own for the field's response): 15 s on 16 vCPUs (AMD EPYC).", "pydefect, finite-size charge corrections, 18 runs: 2 s each on 4 vCPUs (Intel Xeon), summing to 36 s.", "Its runs, timed or not, include those on the perfect crystal, and any on an element, but not those behind its hull of competing phases."]}}